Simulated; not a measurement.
{"formula": "Nb5SiB2", "space_group": "I4/mcm", "property": "Bader charges", "method": {"name": "r²SCAN, with Bader's analysis of the density", "program": "our DFT code", "known_error": "In our tests on over 100 crystals, our DFT code's and VASP's mean charges of an element differed by 0.01 e in the median, and by about 0.3 e at most, in perchlorates, where our DFT code's match a calculation with all the electrons."}, "notes": ["Sites are numbered by element in the order of the structure's list, and are given only where an element's atoms differ by 0.05 e or more.", "A Bader charge is not an oxidation state: in a salt it's usually smaller, and in an alloy it also counts how the atoms share the space.", "Our own script averages the atoms' charges, and gives any maximum of the density on a bond between two like atoms of a non-metal or metalloid to those atoms.", "Electrons between the atoms, as in an electride, count as an atom's unless the density has a maximum there."], "values": {"mean_charges_e": {"Nb": 0.86, "Si": -1.56, "B": -1.37}, "charges_of_unlike_sites_e": {"Nb1": 0.67, "Nb2": 0.91}, "mean_basin_volumes_Å3": {"Nb": 14.5, "Si": 18.4, "B": 11.2}}, "structure": {"cell": {"a": 6.246, "c": 11.645}, "sites": [["Nb", "4c", 0, 0, 0], ["Nb", "16l", 0.1697, 0.6697, 0.1375], ["Si", "4a", 0, 0, 0.25], ["B", "8h", 0.3876, 0.8876, 0]], "relaxed_in": "r²SCAN", "starting_structure": "a calculated one from the Materials Project"}, "ground_state": {"method": "r²SCAN", "program": "our DFT code", "energy_above_hull_meV_per_atom": 0, "magnetic_order": "none"}, "run_times": {"this_property": ["Our DFT code, r²SCAN single point with Bader charges (16 atoms, 432 k-points): 39 s on 4 vCPUs (AMD EPYC)."]}}